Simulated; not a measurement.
{"material": "amorphous DyGaO₃ on GaN", "family": "amorphous insulators on GaN and silicon carbide", "design": {"channel": "GaN", "host": "Dy", "guest": "Ga", "share": 0.5, "nitrogen": 0}, "what": "one cell of amorphous DyGaO₃", "formula": "Dy22Ga22O66", "method": "Quenched from the melt with the learned potential PET-MAD, which also gave the vibrations, and relaxed with its cell in r²SCAN (our DFT code). The gap with vibrations is from one snapshot, so its difference from the gap at rest is noisy. A gap is at Γ. It passes over one filled level for every 20 anions, and up to as many empty ones that are spread over fewer than ten atoms. The optical permittivity is from r²SCAN in VASP.", "check_against_measurements": {"summary": "Barriers for holes were compared with 18 photoemission values from three groups, mostly of simple oxides on GaN. A change of insulator within one group's values was 0.63 eV off, against 1.03 eV for predicting no change, but among the metal oxides alone it was hardly better than predicting no change. Barriers for electrons failed the same check (1.6 eV off, no better than no change), and oxynitrides, the interface's own dipole and the other properties are unchecked.", "properties": {"barrier for holes": {"bar": "missed, with an error in a change of 0.63 eV, where 0.5 was allowed and predicting no change gives 1.03", "least_change_taken_as_resolved": "0.65 eV"}}, "failed": {"barrier for electrons": "an error in a change of 1.63 eV, against a bar of 0.50 and 1.60 for predicting no change"}}, "known_limit": "Against 12 measured cases on GaN and SiC, ten of this method's conduction edges were within about 0.8 eV, as often high as low. MgO's was about 3 eV too low, and that of an oxide of Al and Ti 1.5 eV too high. So a change in the barrier for electrons between insulators was no better than predicting none. Where our DFT code holds a lanthanide's 4f shell in the core, it uses pslibrary's PAW files with an added f projector. That projector was set by agreement with VASP, so a repeat in VASP isn't wholly independent.", "caveats": ["The learned potential treated Dy as Y. DFT has Dy with its 4f shell in the core, so the edges leave out any 4f levels.", "By our own rule, a cell is partly crystallised if its cations' strongest Bragg peak is over half a perfect crystal's. Glassy ones have 0.15 to 0.4 of it, and some lie between.", "The hybrid's gaps of these glasses can miss those of real films by about 2 eV either way. Silica's is 9.9 eV against a measured 8.9 (Afanas'ev and Stesmans, 2000), and MgO's barriers on GaN are 2.3 eV for holes and 0.1 for electrons, against a measured 1.2 and 2.8 (Supardan and colleagues, 2019)."], "quench_ps": 13.8, "partly_crystallised": false, "density_g_cm3": 6.814, "optical_permittivity_zz": 3.607, "gap_ev": {"r2scan": 3.502, "hse06": 4.577, "dielectric_dependent_pbe0": 5.575, "dielectric_dependent_pbe0_with_vibrations": 5.437}, "cations": {"Dy": {"anions_around": 6.318, "median_bond_angstrom": 2.295}, "Ga": {"anions_around": 4.091, "median_bond_angstrom": 1.854}}, "largest_force_left_ev_angstrom": 0.051, "structure_from_learned_potential": {"lattice_angstrom": [[11.502, 0.0, 0.0], [0.0, 11.502, 0.0], [0.0, 0.0, 11.502]], "sites_fractional": [["O", 0.8042, 0.3521, 0.7682], ["Dy", 0.407, 0.3315, 0.1647], ["O", 0.3856, 0.6765, 0.1248], ["O", 0.2067, 0.315, 0.0333], ["Dy", 0.5463, 0.7826, 0.7193], ["O", 0.4071, 0.6993, 0.6165], ["Dy", 0.5206, 0.6115, 0.9965], ["O", 0.4191, 0.7181, 0.8606], ["O", 0.7986, 0.214, 0.274], ["Ga", 0.4147, 0.3318, 0.6799], ["O", 0.4183, 0.4428, 0.994], ["Ga", 0.1257, 0.0361, 0.4643], ["O", 0.9949, 0.2683, 0.9096], ["Ga", 0.7705, 0.7136, 0.5265], ["O", 0.8685, 0.5781, 0.5113], ["O", 0.6494, 0.7136, 0.8637], ["O", 0.8863, 0.0187, 0.965], ["Ga", 0.347, 0.8629, 0.899], ["Dy", 0.2553, 0.091, 0.7249], ["O", 0.2025, 0.3211, 0.4826], ["O", 0.8356, 0.532, 0.25], ["Dy", 0.9933, 0.4455, 0.8418], ["Dy", 0.5195, 0.0853, 0.9338], ["O", 0.3814, 0.9997, 0.8307], ["Ga", 0.028, 0.9542, 0.9262], ["O", 0.1906, 0.4862, 0.8489], ["O", 0.607, 0.6416, 0.1878], ["O", 0.0266, 0.341, 0.1883], ["Dy", 0.3434, 0.2044, 0.4367], ["Ga", 0.5568, 0.9659, 0.3785], ["O", 0.0068, 0.4538, 0.6467], ["O", 0.6018, 0.9504, 0.7797], ["Ga", 0.8122, 0.9151, 0.3527], ["O", 0.923, 0.2996, 0.4861], ["O", 0.084, 0.1057, 0.1206], ["Ga", 0.886, 0.1701, 0.4005], ["O", 0.0471, 0.896, 0.4635], ["Ga", 0.7756, 0.6095, 0.8975], ["O", 0.8792, 0.5884, 0.7776], ["Dy", 0.2834, 0.611, 0.7379], ["O", 0.4448, 0.6119, 0.3803], ["Dy", 0.9279, 0.6611, 0.1124], ["Ga", 0.4722, 0.7061, 0.2549], ["O", 0.6504, 0.9795, 0.0142], ["O", 0.0742, 0.4969, 0.4033], ["O", 0.4484, 0.861, 0.3093], ["O", 0.5599, 0.4097, 0.6906], ["Ga", 0.1382, 0.821, 0.7356], ["Dy", 0.8303, 0.1809, 0.8589], ["O", 0.1054, 0.59, 0.0871], ["O", 0.2685, 0.1969, 0.2521], ["O", 0.0917, 0.0885, 0.6115], ["O", 0.3377, 0.9068, 0.0526], ["Dy", 0.219, 0.7499, 0.083], ["Ga", 0.0608, 0.3784, 0.516], ["O", 0.1407, 0.0674, 0.8872], ["O", 0.8856, 0.5034, 0.0021], ["O", 0.6334, 0.3879, 0.1987], ["O", 0.9019, 0.948, 0.2246], ["O", 0.1145, 0.6763, 0.67], ["O", 0.8372, 0.0305, 0.4649], ["O", 0.6179, 0.2081, 0.8203], ["Ga", 0.6696, 0.526, 0.2785], ["Dy", 0.9337, 0.965, 0.6204], ["O", 0.4424, 0.1555, 0.0918], ["O", 0.8013, 0.0488, 0.7242], ["Dy", 0.6206, 0.2705, 0.3593], ["Ga", 0.9412, 0.5725, 0.3667], ["Dy", 0.7525, 0.8889, 0.8857], ["O", 0.2478, 0.9015, 0.6546], ["O", 0.6657, 0.4643, 0.4298], ["O", 0.2073, 0.7809, 0.8774], ["O", 0.0032, 0.8874, 0.785], ["O", 0.6902, 0.2341, 0.5304], ["O", 0.4924, 0.1115, 0.3423], ["Dy", 0.5191, 0.5454, 0.5388], ["Ga", 0.0492, 0.9559, 0.1742], ["Dy", 0.6217, 0.0895, 0.6457], ["Ga", 0.9612, 0.6294, 0.6467], ["O", 0.762, 0.2222, 0.0284], ["O", 0.174, 0.8807, 0.2424], ["O", 0.3491, 0.4677, 0.6135], ["Ga", 0.1116, 0.2152, 0.2421], ["O", 0.882, 0.778, 0.6198], ["O", 0.4405, 0.3511, 0.3653], ["O", 0.5387, 0.9343, 0.5353], ["O", 0.8314, 0.7404, 0.9824], ["O", 0.2668, 0.451, 0.224], ["Dy", 0.7886, 0.3938, 0.5813], ["Dy", 0.2725, 0.5054, 0.4011], ["Dy", 0.8237, 0.3631, 0.1287], ["Ga", 0.6486, 0.3691, 0.8207], ["O", 0.6812, 0.9814, 0.2847], ["O", 0.2314, 0.7057, 0.4164], ["O", 0.7543, 0.774, 0.3854], ["O", 0.2789, 0.0174, 0.4279], ["O", 0.6469, 0.664, 0.6073], ["O", 0.3298, 0.2727, 0.8057], ["Dy", 0.3559, 0.0225, 0.2053], ["Dy", 0.7705, 0.0625, 0.131], ["O", 0.9917, 0.7072, 0.2949], ["O", 0.6592, 0.4894, 0.9242], ["Dy", 0.3482, 0.8366, 0.4958], ["Ga", 0.1104, 0.1915, 0.9836], ["Ga", 0.2942, 0.3849, 0.9138], ["Ga", 0.1398, 0.4428, 0.1328], ["O", 0.0414, 0.1284, 0.3569], ["Ga", 0.1088, 0.7877, 0.3652], ["O", 0.4202, 0.1826, 0.6158], ["O", 0.0504, 0.8533, 0.049]]}, "structure_after_r2scan": {"lattice_angstrom": [[11.683, -0.089, 0.135], [-0.089, 11.069, -0.047], [0.135, -0.047, 11.62]], "sites_fractional": [["O", 0.7927, 0.3548, 0.7636], ["Dy", 0.4122, 0.3376, 0.1712], ["O", 0.3847, 0.6794, 0.1243], ["O", 0.2023, 0.3176, 0.0341], ["Dy", 0.5512, 0.7673, 0.7213], ["O", 0.4122, 0.6965, 0.6151], ["Dy", 0.5231, 0.6141, 0.9979], ["O", 0.4188, 0.7121, 0.8596], ["O", 0.8022, 0.2122, 0.2728], ["Ga", 0.4128, 0.3317, 0.6856], ["O", 0.4205, 0.4424, 0.0003], ["Ga", 0.129, 0.0405, 0.4674], ["O", 0.9899, 0.2726, 0.9122], ["Ga", 0.7718, 0.7052, 0.5274], ["O", 0.8737, 0.5718, 0.5122], ["O", 0.6525, 0.7059, 0.8632], ["O", 0.8867, 0.0182, 0.9625], ["Ga", 0.3478, 0.8639, 0.8902], ["Dy", 0.2554, 0.093, 0.7252], ["O", 0.1962, 0.3155, 0.4803], ["O", 0.8386, 0.5367, 0.2486], ["Dy", 0.0074, 0.4571, 0.8495], ["Dy", 0.5168, 0.0799, 0.9393], ["O", 0.386, 0.0039, 0.8223], ["Ga", 0.0258, 0.9511, 0.9248], ["O", 0.1993, 0.4888, 0.8522], ["O", 0.6027, 0.6442, 0.1873], ["O", 0.0274, 0.345, 0.1936], ["Dy", 0.346, 0.2088, 0.4402], ["Ga", 0.5549, 0.9717, 0.3745], ["O", 0.0089, 0.4489, 0.6548], ["O", 0.6026, 0.9417, 0.7777], ["Ga", 0.8082, 0.908, 0.3499], ["O", 0.9177, 0.2948, 0.4908], ["O", 0.0811, 0.1088, 0.1219], ["Ga", 0.8891, 0.1668, 0.3942], ["O", 0.0493, 0.8954, 0.4667], ["Ga", 0.779, 0.6039, 0.9059], ["O", 0.8886, 0.5956, 0.7883], ["Dy", 0.2827, 0.6133, 0.7328], ["O", 0.4389, 0.6285, 0.386], ["Dy", 0.9321, 0.6708, 0.1113], ["Ga", 0.4685, 0.7086, 0.2521], ["O", 0.6514, 0.974, 0.0085], ["O", 0.0726, 0.4941, 0.4072], ["O", 0.4454, 0.869, 0.3039], ["O", 0.5524, 0.4155, 0.6974], ["Ga", 0.1367, 0.8235, 0.7328], ["Dy", 0.825, 0.186, 0.86], ["O", 0.105, 0.5908, 0.0771], ["O", 0.2705, 0.2021, 0.2543], ["O", 0.0938, 0.0923, 0.6143], ["O", 0.3434, 0.9132, 0.043], ["Dy", 0.2225, 0.752, 0.0755], ["Ga", 0.0565, 0.3729, 0.5205], ["O", 0.1408, 0.0675, 0.8879], ["O", 0.8874, 0.5056, 0.004], ["O", 0.6391, 0.3892, 0.1993], ["O", 0.8998, 0.9368, 0.2207], ["O", 0.1133, 0.6722, 0.6709], ["O", 0.8373, 0.0246, 0.4622], ["O", 0.6112, 0.2046, 0.8231], ["Ga", 0.676, 0.535, 0.2766], ["Dy", 0.9327, 0.9687, 0.6188], ["O", 0.4439, 0.1589, 0.0951], ["O", 0.7983, 0.0493, 0.7244], ["Dy", 0.6238, 0.2714, 0.3561], ["Ga", 0.9438, 0.5697, 0.365], ["Dy", 0.7544, 0.8863, 0.8767], ["O", 0.2508, 0.9, 0.652], ["O", 0.6679, 0.4679, 0.4249], ["O", 0.2076, 0.7825, 0.8719], ["O", 0.0022, 0.8886, 0.7817], ["O", 0.6796, 0.2345, 0.5293], ["O", 0.4918, 0.1196, 0.3367], ["Dy", 0.5137, 0.5371, 0.5279], ["Ga", 0.0473, 0.9545, 0.1748], ["Dy", 0.6155, 0.0876, 0.6494], ["Ga", 0.9604, 0.6258, 0.6487], ["O", 0.7576, 0.2191, 0.0304], ["O", 0.1755, 0.883, 0.235], ["O", 0.3459, 0.4622, 0.611], ["Ga", 0.1159, 0.219, 0.2445], ["O", 0.8762, 0.7772, 0.6223], ["O", 0.4428, 0.3654, 0.3724], ["O", 0.5389, 0.9378, 0.5287], ["O", 0.8243, 0.7447, 0.9895], ["O", 0.2662, 0.4578, 0.226], ["Dy", 0.781, 0.3935, 0.5807], ["Dy", 0.267, 0.5072, 0.4042], ["Dy", 0.8266, 0.3624, 0.1301], ["Ga", 0.6418, 0.3712, 0.8211], ["O", 0.6816, 0.9768, 0.2839], ["O", 0.2295, 0.707, 0.4188], ["O", 0.7576, 0.7583, 0.3841], ["O", 0.2787, 0.0172, 0.4256], ["O", 0.6493, 0.6471, 0.6056], ["O", 0.3298, 0.272, 0.811], ["Dy", 0.3528, 0.023, 0.2057], ["Dy", 0.7705, 0.0526, 0.1259], ["O", 0.9999, 0.7062, 0.2924], ["O", 0.6604, 0.4833, 0.9352], ["Dy", 0.3553, 0.8333, 0.4942], ["Ga", 0.1032, 0.1941, 0.9843], ["Ga", 0.2978, 0.3868, 0.9208], ["Ga", 0.1423, 0.4467, 0.1361], ["O", 0.0437, 0.1254, 0.356], ["Ga", 0.1134, 0.7904, 0.3638], ["O", 0.4155, 0.1802, 0.6159], ["O", 0.0501, 0.8495, 0.0472]]}, "run_times": ["r²SCAN and HSE06 on the channel's crystal in our DFT code (4 atoms): 11 s on 16 vCPUs (Intel Xeon).", "melt, quench and vibrations of the glass with PET-MAD, 6 runs (110 atoms): 1,610 to 2,680 s each on 4 vCPUs (AMD EPYC).", "r²SCAN relaxation of the glass in our DFT code, 6 runs (110 atoms): 219 to 532 s each on 16 vCPUs (Intel Xeon).", "levels of the glass in our DFT code, once with HSE06 and twice with dielectric-dependent PBE0, 6 runs (110 atoms): 431 to 652 s each on 16 vCPUs (Intel Xeon).", "melt and quench of the insulator on the channel with PET-MAD, 10 runs (292 atoms): 1,109 to 2,661 s each on 16 vCPUs (AMD EPYC).", "r²SCAN relaxation of the stack in our DFT code, 10 runs (382 atoms): 568 to 972 s each on 16 vCPUs (Intel Xeon)."]}